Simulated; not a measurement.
{"property": "XPS core-level shifts at a defect", "host": "α-quartz SiO₂", "formula": "SiO2", "space_group": "P3_221", "defect": "Mg on a site of Si next to Mg on a site of Si", "symbol": "Mg_Si–Mg_Si(0)", "charge": 0, "series": ["Core-level shifts of Mg in α-quartz SiO₂"], "method": "Every value is calculated by DFT, and not measured, in the plane-wave PAW program VASP 6.6.1. The cell has 144 sites, on a lattice from r²SCAN in our DFT code, with one mean-value k-point, a cutoff of 410 eV and the PAW files Mg_GW, O and Si_GW. The start is the lowest state of this charge in an earlier search of many sites, shapes and spins, in r²SCAN and HSE06. Its relaxation is in the meta-GGA r²SCAN, as a closed shell. That state's bonds, charges and core levels are used to choose at most three atoms, within 5.5 Å of the defect. On that structure, r²SCAN, the screened hybrid HSE06 and the GGA PBEsol give each one's binding energy as the difference of two total energies (ΔSCF), without and with a whole core hole. Its electron leaves the cell, the valence electrons relax, and the atoms and the other core electrons are held. The hole has no spin, and there is no spin–orbit coupling. Such an energy holds a constant of the PAW file, so only its shift is given, from a reference in the same supercell. Our own code aligns each cell with the perfect one by its far atoms' core levels, and takes out the potential of a charged defect's images, as Kumagai and Oba's point charges (Phys. Rev. B 89, 195205) in the crystal's calculated static permittivity. Bader charges are from critic2, with the smooth valence density summed in the whole density's basins, so they can differ from all-electron ones. The warm-ups start from neutral atoms' density, which in a charged cell draws a harmless warning from VASP's mixer (BRMIX).", "definitions": "A positive shift is to a higher binding energy. It's that between two peaks of one sample, with one Fermi level, in the limit of few defects. A defect that moves the Fermi level also moves all the peaks together, which isn't counted. A charged defect's own potential is counted, with no screening by free carriers or by a nearby defect of the other sign. The initial-state part is from the Kohn–Sham core level in the ground state, and the screening part is the rest, which is negative where the electrons screen the hole better than at the reference. The final state is the one that an SCF with a closed shell reached, and there are no satellites, widths or intensities. Few atoms lie beside a dilute defect, so a shift doesn't show that its peak could be seen. A small v is a vacancy.", "lab_check": "This method missed its lab check, whose mark was a mean miss of 25%. On 36 shifts of a host's atom with one or two known bonds changed, r²SCAN's mean miss was 0.63 eV, or 56% of the measured shifts' mean size (59% in HSE06 and 52% in PBEsol). Of the 34 that were measured at 0.3 eV or more, it gave 33 the right sign and 1 almost no shift, but it gave the smaller shift of Si–H in silicon the wrong sign. All are lines of O, C, Si, Ge or As, so no metal's line was checked, and none was measured at a lone defect in a bulk crystal. They are of the same bond at a surface, at an interface or in a film, where its strain, screening and charge differ. Our shift was too large in 13 of the 14 where our defect was charged (mostly O–H), and too small in 15 of the 22 where it was neutral. On 6 shifts between two forms of a guest, mostly in heavily doped or implanted samples, r²SCAN's mean miss was 2.55 eV (89%), with every sign right. Most of that miss is from two shifts in SiO₂ between forms of opposite charge, which it made about 2.5 times too large.", "known_error": "In our tests in r²SCAN, a cell about twice as large moved 35 shifts at 16 charged defects by a mean 0.02 eV (1.5% of their mean size) and at most 0.08, and 12 shifts at 6 neutral ones by a mean 0.04 eV (6%) and at most 0.15, at a deep defect in silicon. A cutoff of 600 eV with harder PAW files for the light elements moved 20 shifts by a mean 0.01 eV (0.7%). Like atoms' core levels in the perfect cells differ by up to 0.04 eV, and mostly by under 0.01, so a shift of under 0.1 eV means little. Searching 61 defects again, with three times the random moves, found a lower state at 7 of their 183 stable charges (4%).", "notes": ["In our test on one pair of gas molecules, the frozen core of this PAW file for Mg made the Mg 2p shift 13% larger than all-electron ΔSCF's in PySCF."], "lines": [{"line": "Mg 2p", "atom": "Mg2", "which": "the defect's own Mg", "neighbours_in_r²SCAN": "4 O at 1.88 to 2.16 Å", "Bader_charge_in_r²SCAN_e": 1.69, "against": "the line of Mg_Si(-2) in the same crystal", "shift_eV": {"r²SCAN": 4.31, "HSE06": 4.36, "PBEsol": 4.15}, "agreement_between_methods": "The three methods agree on the sign. They span 0.21 eV, or 5% of their mean size.", "parts_in_r²SCAN_eV": {"initial_state": 4.26, "screening": 0.05}, "alignment_and_images_included_in_r²SCAN_eV": 1.41, "reference_sites_in_r²SCAN": [{"neighbours": "4 O at 1.89 to 1.90 Å", "Bader_charge_e": 1.66}]}, {"line": "Mg 2p", "atom": "Mg3", "which": "the defect's own Mg", "neighbours_in_r²SCAN": "4 O at 1.89 to 2.27 Å", "Bader_charge_in_r²SCAN_e": 1.71, "against": "the line of Mg_Si(-2) in the same crystal", "shift_eV": {"r²SCAN": 4.57, "HSE06": 4.64, "PBEsol": 4.43}, "agreement_between_methods": "The three methods agree on the sign. They span 0.21 eV, or 5% of their mean size.", "parts_in_r²SCAN_eV": {"initial_state": 4.39, "screening": 0.18}, "alignment_and_images_included_in_r²SCAN_eV": 1.41, "reference_sites_in_r²SCAN": [{"neighbours": "4 O at 1.89 to 1.90 Å", "Bader_charge_e": 1.66}]}, {"line": "O 1s", "atom": "O1", "which": "part of the defect itself, on no site of O's own or sharing one", "neighbours_in_r²SCAN": "2 O at 1.41 to 1.52 Å", "Bader_charge_in_r²SCAN_e": -0.07, "against": "the line of O in the perfect crystal", "no_value": {"r²SCAN": "With the core hole, the electrons didn't pass our tests of convergence."}}], "structure_in_r²SCAN": {"shape": "One O lies between the sites, with 2 O at 1.41 to 1.52 Å. One Mg lies between the sites, with 4 O at 1.88 to 2.16 Å. One Mg lies between the sites, with 4 O at 1.89 to 2.27 Å. A 4-fold site of Si is empty, 1.66 Å from the O, 4.34 Å from the Mg and 1.63 Å from the Mg. A 4-fold site of Si is empty, 3.75 Å from the O, 1.35 Å from the Mg and 1.74 Å from the Mg. A 2-fold site of O is empty, 2.44 Å from the O, 2.96 Å from the Mg and 1.04 Å from the Mg.", "largest_force_eV_per_Å": 0.03, "triplet_above_the_closed_shell_at_this_structure_and_k_point_eV": 2.86, "nearest_and_most_shifted_atoms": {"columns": "atom, x, y and z (Å from the defect's middle), Bader charge (e), and initial-state shift (eV; Mg 2p, O 1s and Si 2p) from its own site in the perfect crystal, or for one of the defect's own atoms from its reference", "rows": ["O1 -2.014 -1.419 0.428 -0.07 +4.12", "Mg2 2.031 0.842 -1.565 +1.69 +4.26", "Mg3 -0.029 0.727 0.412 +1.71 +4.39", "O4 -2.141 0.022 -0.040 -0.86 +2.04", "O5 1.969 0.415 0.354 -1.61 -1.10", "O6 -1.564 -1.446 1.766 -0.73 +2.05", "O7 -0.911 1.219 2.005 -1.57 -2.36", "O8 1.335 -0.787 -2.201 -1.59 -2.14", "O9 0.311 1.714 -1.250 -1.61 -1.01", "O10 3.597 0.907 -3.057 -1.64 +1.05", "Si11 -3.699 0.006 -0.701 +3.22 +0.40", "Si12 -2.724 -1.985 2.873 +3.21 +0.37", "O13 -1.700 -2.921 -1.697 -1.61 -0.13", "O14 3.647 2.932 -1.610 -1.64 +0.79", "O15 -3.703 -1.163 -1.799 -1.61 +0.09", "Si16 3.312 -0.001 1.115 +3.22 -0.47", "Si17 -0.184 2.279 2.897 +3.21 -1.25"]}, "references": {"Mg_Si(-2)": "One Mg lies on a 4-fold site of Si, with 4 O at 1.89 to 1.90 Å."}, "primitive_cell_Å": ["4.9192 0.0000 0.0000", "-2.4596 4.2602 0.0000", "0.0000 0.0000 5.4160"], "supercell_matrix": [[-2, 1, 0], [-2, -3, 0], [2, 1, 2]], "nearest_image_Å": 13}, "run_times": ["r²SCAN relaxation in VASP, with core levels and a triplet's single point, 2 runs (144 atoms): 906 to 1,152 s each on 16 vCPUs (AMD EPYC).", "r²SCAN relaxation of the perfect cell in VASP, with core levels and Bader charges (144 atoms): 271 s on 16 vCPUs (Intel Xeon).", "r²SCAN single point in VASP, and its Bader charges in critic2, 3 runs (144 atoms): 145 to 191 s each on 16 vCPUs (AMD EPYC, Intel Xeon).", "r²SCAN single points without a core hole and with each, in VASP, from a semilocal warm-up, 3 runs (144 atoms): 248 to 2,222 s each on 16 vCPUs (AMD EPYC).", "HSE06 single point without a core hole, in VASP, from a semilocal warm-up, 3 runs (144 atoms): 608 to 944 s each on 16 vCPUs (AMD EPYC).", "HSE06 single point with a core hole, in VASP, from a semilocal warm-up, 4 runs (144 atoms): 789 to 1,044 s each on 16 vCPUs (AMD EPYC).", "PBEsol single points without a core hole and with each, in VASP, from a semilocal warm-up, 3 runs (144 atoms): 157 to 1,951 s each on 16 vCPUs (AMD EPYC, Intel Xeon).", "PBEsol single point without a core hole, in VASP, from a semilocal warm-up (144 atoms): 74 s on 16 vCPUs (Intel Xeon)."]}